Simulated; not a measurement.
{"formula": "C16H14N4NiO6S4", "space_group": "P-1", "property": "electric field gradients and quadrupole couplings", "method": {"name": "r²SCAN+rVV10", "program": "our DFT code", "known_error": "In our tests on 74 crystals, 83 quadrupole couplings of various elements lay typically 10% from the measured ones, and within 25% four times in five, though small ones can be far off."}, "notes": ["The gradients are for atoms at rest. Vzz is the tensor's principal value of largest size. A coupling is the size of eQVzz/h, for the isotope's tabulated quadrupole moment Q (Stone, IAEA, INDC(NDS)-0833, 2021). A site's number counts its element's sites in the structure's order.", "The gradient at Ni is less sure than the known error says. In our repeats of gradients over 0.3 × 10²¹ V/m² that passed our other checks, our DFT code's and VASP's sizes differed by over a quarter at 17 of 48 sites of Ni and 12 of 44 of Ir, against 4% of all others.", "Our tests had no ²H, and no ¹⁴N in a molecule. Where water or a CH₃, NH₃ or NH₄ group turns, a measured coupling is an average, and can be far smaller."], "caution": "Some of these results are doubtful; see the notes after them.", "values": {"sites": {"Ni": {"Vzz_1e21_V_per_m2": -14.1, "asymmetry": 0.05, "isotope": "61Ni", "quadrupole_coupling_size_MHz": 55.1, "highest_NQR_line_MHz": 27.6}, "C1": {"Vzz_1e21_V_per_m2": -3.43, "asymmetry": 0.79}, "C2": {"Vzz_1e21_V_per_m2": -3.45, "asymmetry": 0.83}, "C3": {"Vzz_1e21_V_per_m2": 3.36, "asymmetry": 0.24}, "C4": {"Vzz_1e21_V_per_m2": 3.3, "asymmetry": 0.23}, "C5": {"Vzz_1e21_V_per_m2": 3.38, "asymmetry": 0.27}, "C6": {"Vzz_1e21_V_per_m2": 3.55, "asymmetry": 0.26}, "C7": {"Vzz_1e21_V_per_m2": 3.57, "asymmetry": 0.2}, "C8": {"Vzz_1e21_V_per_m2": 3.49, "asymmetry": 0.21}, "O1": {"Vzz_1e21_V_per_m2": -13.8, "asymmetry": 0.41, "isotope": "17O", "quadrupole_coupling_size_MHz": 8.56, "highest_NQR_line_MHz": 2.49}, "O2": {"Vzz_1e21_V_per_m2": -13.9, "asymmetry": 0.07, "isotope": "17O", "quadrupole_coupling_size_MHz": 8.63, "highest_NQR_line_MHz": 2.59}, "O3": {"Vzz_1e21_V_per_m2": -14.1, "asymmetry": 0.08, "isotope": "17O", "quadrupole_coupling_size_MHz": 8.71, "highest_NQR_line_MHz": 2.61}, "N1": {"Vzz_1e21_V_per_m2": 1.85, "asymmetry": 0.84, "Vzz_axis": "at 89° to the line to its nearest atom, an H", "isotope": "14N", "quadrupole_coupling_size_MHz": 0.912, "highest_NQR_line_MHz": 0.876}, "N2": {"Vzz_1e21_V_per_m2": -5.97, "asymmetry": 0.35, "Vzz_axis": "at 90° to the line to its nearest atom, an H", "isotope": "14N", "quadrupole_coupling_size_MHz": 2.95, "highest_NQR_line_MHz": 2.47}, "H1": {"Vzz_1e21_V_per_m2": 2.83, "asymmetry": 0.08, "isotope": "2H", "quadrupole_coupling_size_MHz": 0.195, "highest_NQR_line_MHz": 0.15}, "H2": {"Vzz_1e21_V_per_m2": 2.9, "asymmetry": 0.06, "isotope": "2H", "quadrupole_coupling_size_MHz": 0.2, "highest_NQR_line_MHz": 0.153}, "H3": {"Vzz_1e21_V_per_m2": 2.55, "asymmetry": 0.07, "isotope": "2H", "quadrupole_coupling_size_MHz": 0.176, "highest_NQR_line_MHz": 0.135}, "H4": {"Vzz_1e21_V_per_m2": 2.87, "asymmetry": 0.18, "isotope": "2H", "quadrupole_coupling_size_MHz": 0.198, "highest_NQR_line_MHz": 0.158}, "H5": {"Vzz_1e21_V_per_m2": 3.6, "asymmetry": 0.15, "isotope": "2H", "quadrupole_coupling_size_MHz": 0.249, "highest_NQR_line_MHz": 0.196}, "H6": {"Vzz_1e21_V_per_m2": 2.73, "asymmetry": 0.05, "isotope": "2H", "quadrupole_coupling_size_MHz": 0.189, "highest_NQR_line_MHz": 0.144}, "H7": {"Vzz_1e21_V_per_m2": 2.76, "asymmetry": 0.07, "isotope": "2H", "quadrupole_coupling_size_MHz": 0.191, "highest_NQR_line_MHz": 0.146}, "S1": {"Vzz_1e21_V_per_m2": 13.8, "asymmetry": 0.03, "isotope": "33S", "quadrupole_coupling_size_MHz": 23.1, "highest_NQR_line_MHz": 11.6}, "S2": {"Vzz_1e21_V_per_m2": 13.5, "asymmetry": 0.14, "isotope": "33S", "quadrupole_coupling_size_MHz": 22.6, "highest_NQR_line_MHz": 11.3}}}, "structure": {"cell": {"a": 5.427, "b": 7.885, "c": 11.814, "alpha": 107.16, "beta": 98.56, "gamma": 91.28}, "sites": [["Ni", "1a", 0, 0, 0], ["C", "2i", 0.127, 0.5166, 0.366], ["C", "2i", 0.1494, 0.5815, 0.1857], ["C", "2i", 0.3145, 0.1632, 0.5794], ["C", "2i", 0.3361, 0.6286, 0.4234], ["C", "2i", 0.361, 0.6931, 0.2381], ["C", "2i", 0.4536, 0.7194, 0.3589], ["C", "2i", 0.46, 0.2158, 0.1808], ["C", "2i", 0.4836, 0.254, 0.0627], ["O", "2i", 0.179, 0.1981, 0.4963], ["O", "2i", 0.3345, 0.6529, 0.9406], ["O", "2i", 0.379, 0.7156, 0.7311], ["N", "2i", 0.0387, 0.4991, 0.2508], ["N", "2i", 0.2663, 0.0271, 0.62], ["H", "2i", 0.0279, 0.4363, 0.4068], ["H", "2i", 0.0646, 0.5557, 0.0933], ["H", "2i", 0.12, 0.5843, 0.7918], ["H", "2i", 0.107, 0.9451, 0.5825], ["H", "2i", 0.3876, -0.0026, 0.6839], ["H", "2i", 0.4066, 0.6471, 0.5173], ["H", "2i", 0.4517, 0.7548, 0.1832], ["S", "2i", 0.2049, 0.0825, 0.1815], ["S", "2i", 0.2477, 0.1642, 0.9435]], "relaxed_in": "r²SCAN+rVV10", "starting_structure": "a measured one from the Crystallography Open Database"}, "ground_state": {"method": "r²SCAN+rVV10", "program": "our DFT code", "energy_above_hull_meV_per_atom": 201, "magnetic_order": "none"}, "notes_on_the_results": {"notes": ["By Löwdin's projections, N1's p orbital along the axis of Vzz holds 1.19 electrons, and the two across it 1.35 each on average; N2's p orbital along the axis of Vzz holds 1.61 electrons, and the two across it 1.30 each on average. These counts move charge from anions to cations, so they compare only between sites with like neighbours, and to about 0.03 electron. In our tests such counts followed large changes of a gradient, but not always those of about 10%.", "Where the asymmetry is near 1, Vzz's sign and axis say little.", "The remaining notes are on the crystal's structure and ground state.", "In our tests on crystals of molecules, so narrow a gap in r²SCAN+rVV10 was typically 40 to 50% narrower than HSE06's."]}, "run_times": {"this_property": ["Our DFT code, r²SCAN+rVV10 single point with electric field gradients (45 atoms, 96 k-points): 44 s on 16 vCPUs (Intel Xeon).", "Our DFT code, r²SCAN+rVV10 single point (45 atoms, 96 k-points): 56 s on 16 vCPUs (Intel Xeon).", "Together these used 27 vCPU-minutes."]}}